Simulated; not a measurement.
{"formula": "NaOsO3", "space_group": "Pnma", "property": "the elastic constants, and the bulk, shear and Young's moduli", "method": {"name": "small strains, starting from the crystal as relaxed in AM05", "program": "VASP 6.6.1", "run_in": "AM05", "as_run": ["VASP strained the relaxed crystal, in AM05."], "in_general": "The cell is strained slightly along each independent direction, its atoms are relaxed, and the elastic constants are read from the stresses, in the ground state's own method and magnetic order. The moduli are Hill's means for a dense polycrystal at 0 K. They say how a perfect crystal gives at first, and nothing of when it yields or breaks. Our DFT code, VASP or ABINIT gives the forces and stresses, and our own scripts fit the constants to them. Outside our DFT code they also relax the atoms, and they correct VASP's stress for its cutoff.", "caveats": ["The ground state's runs didn't search the filling of the open d or f shell, so a state of lower energy, perhaps with a gap, may have been missed."]}, "notes": ["VASP strained the relaxed crystal, in AM05."], "caution": "Some of these results are doubtful; see the notes after them.", "structure": {"cell": {"a": 5.374, "b": 7.56, "c": 5.326}, "sites": [["Na", "4c", 0.0313, 0.25, 0.4919], ["Os", "4a", 0, 0, 0], ["O", "4c", 0.4926, 0.25, 0.5767], ["O", "8d", 0.2133, 0.5384, 0.7123]], "relaxed_in": "AM05", "starting_structure": "a calculated one from the Materials Project"}, "values": {"bulk_modulus_in_GPa": 159, "shear_modulus_in_GPa": 94, "Young's_modulus_in_GPa": 235}, "notes_on_the_results": {"notes": ["Elastic constants in GPa (atoms relaxed under strains of about 2%, x along a and y in the plane of a and b): C₁₁ = 280, C₁₂ = 68.0, C₁₃ = 143, C₂₂ = 358, C₂₃ = 52.4, C₃₃ = 264, C₄₄ = 68.5, C₅₅ = 147, C₆₆ = 72.6.", "A polycrystal, by Hill's mean: bulk modulus 159 GPa, shear modulus 93.6 GPa, Young's modulus 235 GPa, Poisson's ratio 0.25.", "A strain moves atoms by up to 0.08 Å, so a constant may depend on the strain's size."]}, "run_times": {"this_calculation": ["The learned potential PET-OMat, finite-difference Hessian to precondition DFT's relaxation, 7 runs (20 atoms): 11 to 16 s each on 4 vCPUs (AMD EPYC), summing to 97 s.", "VASP, AM05 relaxation in a fixed cell for the elastic constants, 7 runs (20 atoms, 968 k-points, spin-polarised): from 60 min (4 steps) to 4.7 h (7 steps) on 32 vCPUs, summing to 18 h.", "VASP, AM05 single point for the elastic constants (20 atoms, 968 k-points, spin-polarised): 13 min on 32 vCPUs (Intel Xeon).", "Together these used 593 vCPU-hours."]}}